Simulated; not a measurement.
{"formula": "KHoBeF6", "space_group": "P2_1/m", "property": "core-level shift in X-ray photoemission", "of": {"line": "F 1s", "reference": "LiF, in space group 225"}, "method": {"name": "r²SCAN without spin–orbit coupling, with a core electron taken out of one atom in a supercell of 72 atoms, and the valence electrons relaxed (ΔSCF). Our own script subtracts the reference crystal's result", "program": "VASP 6.6.1, with our DFT code and pydefect 0.10.1 for a charged supercell's images", "known_error": "We have set no line of F against a measurement. Counted from the valence band's top, O's line in four ionic oxides came out 1.1 to 1.4 eV too high in our tests, and any such error in the reference's line makes this shift too low, unless this crystal shares it."}, "notes": ["Those differ slightly, which adds to the error of any difference between the runs, and can by itself fail a check.", "The hole leaves the supercell charged. The screening part includes a correction of +0.98 eV for its periodic images, with the electrons' permittivity of 2.1 to 2.2 that our DFT code gives in r²SCAN.", "Counted from the valence band's top, as the known error's measurements of such crystals are too, a shift tells as much of that top as of the atom's charge. Counted from the Fermi level, as most spectra are, the line would lie higher by up to that top's real distance from the conduction band. The top is r²SCAN's, whose error differs between kinds of state, so a small shift between two crystals with unlike tops may be the functional's.", "The 4f electrons of Ho are held in the core, so the line is counted from a valence band's top that leaves out their levels, though those may be the real crystal's highest filled ones.", "The reference is counted from its valence band's top, so the shift is higher than it would be from its Fermi level, by up to its gap. The reference's hole is corrected for its periodic images, and that is subtracted with it.", "The sites of F are numbered as the structure lists them, and a value without a site is the mean over its atoms.", "A positive shift is a higher binding energy than the reference's. The initial-state part is from the level's depth in the ground state, and the screening part is positive where the hole is screened less well than in the reference. Satellites, vibrations and surfaces are left out.", "The level's depth is from the crystal's own cell, and the screening part from two runs of the supercell with the same settings, with the hole and without. There the hole's atom is a species of its own, and the others may have softer PAW files.", "The reference was calculated at its measured structure.", "The remaining notes are on the crystal's structure and ground state.", "Ho is calculated as trivalent, with its 4f electrons held in the core, so their moment and levels are left out. Its PAW file is pslibrary's, regenerated with an added f projector that was set by agreement with VASP.", "The gap in r²SCAN is usually too narrow, but the 4f levels that are left out, above all Pr's and Tb's, can really lie inside a wide gap, and make the real one narrower still."], "values": {"binding_energy_shift_eV": 0.0, "initial_state_part_eV": 0.28, "screening_part_eV": -0.29, "binding_energy_shift_by_site_eV": {"F1": 0.06, "F2": 0.1, "F3": 0.32, "F4": -0.41}, "initial_state_part_by_site_eV": {"F1": 0.19, "F2": 0.29, "F3": 0.48, "F4": 0.13}, "screening_part_by_site_eV": {"F1": -0.13, "F2": -0.18, "F3": -0.16, "F4": -0.54}, "counted_from": "the valence band's top", "reference_counted_from": "the valence band's top"}, "structure": {"cell": {"a": 6.29, "b": 5.781, "c": 6.936, "beta": 112.89}, "sites": [["K", "2e", 0.0701, 0.25, 0.2078], ["Ho", "2e", 0.3867, 0.25, 0.8212], ["Be", "2e", 0.7668, 0.25, 0.5357], ["F", "2e", 0.5509, 0.25, 0.5856], ["F", "2e", 0.9878, 0.25, 0.7413], ["F", "4f", 0.2291, 0.5351, 0.5964], ["F", "4f", 0.3202, 0.5019, 0.0377]], "relaxed_in": "r²SCAN", "starting_structure": "a calculated one from the Materials Project"}, "ground_state": {"method": "r²SCAN", "program": "our DFT code", "energy_above_hull_meV_per_atom": 0, "magnetic_order_without_4f_moments": "none"}, "notes_on_the_results": {"notes": ["Only the shift is given, since we have no measured line of the reference to set a scale."]}, "run_times": {"this_property": ["Our DFT code, r²SCAN DFPT permittivity and Born charges with their ground state (18 atoms, 40 k-points): 77 s on 16 vCPUs (AMD EPYC).", "pydefect, image-charge correction, 2 runs: 2 s each on 4 vCPUs (AMD EPYC).", "Our DFT code, r²SCAN DFPT permittivity and Born charges with their ground state (2 atoms, 8×8×8 k-mesh, further k-points of its own for the field's response): 19 s on 4 vCPUs (Intel Xeon).", "Its runs, timed or not, include those on its reference."]}}